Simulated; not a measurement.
{"formula": "La2In2Ga", "space_group": "C2/m", "property": "electric field gradients and quadrupole couplings", "method": {"name": "r²SCAN", "program": "dft", "known_error": "In our tests on 74 crystals, 83 quadrupole couplings of various elements lay typically 10% from the measured ones, and within 25% four times in five, though small ones can be far off."}, "notes": ["The gradients are for atoms at rest. Vzz is the tensor's principal value of largest size. A coupling is the size of eQVzz/h, for the isotope's tabulated quadrupole moment Q (Stone, IAEA, INDC(NDS)-0833, 2021). A site's number counts its element's sites in the structure's order.", "Spin–orbit coupling is left out, which can move the gradients at and beside In. In our tests it moved some heavy elements' by next to nothing, and Bi's in Bi₂Se₃ by over half."], "structure": {"cell": {"a": 11.977, "b": 4.659, "c": 12.258, "beta": 121.27}, "sites": [["La", "4i", 0.0509, 0, 0.3433], ["La", "4i", 0.1957, 0, 0.0966], ["In", "4i", 0.3631, 0, 0.4271], ["In", "4i", 0.4936, 0, 0.1191], ["Ga", "4i", 0.2434, 0, 0.7028]], "relaxed_in": "r²SCAN", "starting_structure": "a calculated one from the Alexandria database"}, "values": {"sites": {"La1": {"Vzz_1e21_V_per_m2": 1.47, "asymmetry": 0.37, "isotope": "139La", "quadrupole_coupling_size_MHz": 7.35, "highest_NQR_line_MHz": 1.55}, "La2": {"Vzz_1e21_V_per_m2": 6.02, "asymmetry": 0.41, "isotope": "139La", "quadrupole_coupling_size_MHz": 30.0, "highest_NQR_line_MHz": 6.31}, "In1": {"Vzz_1e21_V_per_m2": -3.74, "asymmetry": 0.57, "isotope": "115In", "quadrupole_coupling_size_MHz": 69.9, "highest_NQR_line_MHz": 11.3}, "In2": {"Vzz_1e21_V_per_m2": 6.96, "asymmetry": 0.59, "isotope": "115In", "quadrupole_coupling_size_MHz": 130, "highest_NQR_line_MHz": 21.0}, "Ga": {"Vzz_1e21_V_per_m2": 1.99, "asymmetry": 0.4, "Vzz_axis": "at 65° to its shortest bond (to In)", "isotope": "69Ga", "quadrupole_coupling_size_MHz": 8.21, "highest_NQR_line_MHz": 4.21}}}, "ground_state": {"method": "r²SCAN", "program": "dft", "energy_above_hull_meV_per_atom": 55, "magnetic_order": "none"}, "notes_on_the_results": {"notes": ["By Löwdin's projections, Ga's p orbital along the axis of Vzz holds 0.77 electrons, and the two across it 0.78 each on average. These counts move charge from anions to cations, so they compare only between sites with like neighbours, and to about 0.03 electron. In our tests an imbalance of under 0.2 electron followed the gradient poorly.", "At La1, La2, In1 and In2, a coarser mesh of k-points may change the gradient by up to a quarter, or by 0.04 × 10²¹ V/m² where it is small."]}, "run_times": {"this_property": ["r²SCAN single point with electric field gradients, 2 runs (10 atoms): 31 s (800 k-points) and 48 s (1,512 k-points) on 16 vCPUs (AMD EPYC).", "r²SCAN single point (10 atoms, 384 k-points): 22 s on 16 vCPUs (AMD EPYC).", "Together these used 27 vCPU-minutes."]}}